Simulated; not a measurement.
{"formula": "CaFe4Ge6", "space_group": "I-42m", "property": "electric field gradients and quadrupole couplings", "method": {"name": "r²SCAN", "program": "dft", "known_error": "In our tests on 74 crystals, none a known magnet or with a U, 83 quadrupole couplings lay typically 10% from the measured ones, but small ones can be far off, and in four salts with nearly degenerate d orbitals Fe's Mössbauer splittings were mostly 1.6 to 3 times too large."}, "notes": ["The gradients are for atoms at rest. Vzz is the tensor's principal value of largest size. A coupling is the size of eQVzz/h, for the isotope's tabulated quadrupole moment Q (Stone, IAEA, INDC(NDS)-0833, 2021). A site's number counts its element's sites in the structure's order.", "The remaining notes are on the crystal's structure and ground state.", "r²SCAN puts the magnetic metals Cr, Fe and Co too low in energy beside many of their compounds, so one that has been made can seem unstable, most of all where that element is among its competing phases.", "r²SCAN can give a metal moments that are too large, or that the real one lacks, and can choose the wrong order."], "caution": "Some of these results are doubtful; see the notes after them.", "structure": {"cell": {"a": 6.289, "c": 8.77}, "sites": [["Ca", "2a", 0, 0, 0], ["Fe", "8i", 0.1581, 0.1581, 0.4156], ["Ge", "4c", 0, 0.5, 0], ["Ge", "8i", 0.1866, 0.1866, 0.703]], "relaxed_in": "r²SCAN", "starting_structure": "a calculated one from the Open Quantum Materials Database"}, "values": {"sites": {"Ca": {"Vzz_1e21_V_per_m2": 3.06, "asymmetry": 0.23, "Vzz_axis": "along c", "isotope": "43Ca", "quadrupole_coupling_size_MHz": 3.02, "highest_NQR_line_MHz": 0.644}, "Fe": {"Vzz_1e21_V_per_m2": -3.54, "asymmetry": 0.71}, "Ge1": {"Vzz_1e21_V_per_m2": 11.7, "asymmetry": 0.47, "isotope": "73Ge", "quadrupole_coupling_size_MHz": 55.6, "highest_NQR_line_MHz": 9.09}, "Ge2": {"Vzz_1e21_V_per_m2": -18.3, "asymmetry": 0.03, "isotope": "73Ge", "quadrupole_coupling_size_MHz": 86.9, "highest_NQR_line_MHz": 14.5}}}, "ground_state": {"method": "r²SCAN", "program": "dft", "energy_above_hull_meV_per_atom": 132, "magnetic_order": "antiferromagnetic"}, "notes_on_the_results": {"notes": ["At Fe, Ge1 and Ge2, a coarser mesh of k-points may change the gradient by up to a quarter, or by 0.04 × 10²¹ V/m² where it is small.", "The gradients are those of the magnetic state, whose order, uneven filling of the orbitals or slight distortion can give a site a gradient or an asymmetry that the structure's symmetry forbids. Where it makes a site's atoms differ, the largest is given. Vzz runs from −3.54 to −2.53 at Fe and from −18.3 to −16.7 at Ge2. An NQR line leaves out the hyperfine field of that order, which would split it.", "The remaining notes are on the crystal's structure and ground state.", "In its magnetic order, a distortion shifts atoms by up to 0.05 Å, which is averaged out in the structure that is given."]}, "run_times": {"this_property": ["r²SCAN single point with electric field gradients, 2 runs (22 atoms, spin-polarised): 2.8 min (256 k-points) and 5.0 min (500 k-points) on 16 vCPUs (AMD EPYC)."]}}